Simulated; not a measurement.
{"film": "ZrAl3", "face": "D0₂₃-ZrAl₃(110)", "precursor": "Zr(N(CH3)2)3Cp", "co_reactants": ["Al(CH3)3", "H2"], "abbreviations": {"CpH": "cyclopentadiene, C5H6", "Cp": "cyclopentadienyl, C5H5"}, "about": "A calculated cycle of thermal atomic layer deposition (ALD), in growth on one face of the film itself, so it says nothing of nucleation on another material. Its values are calculated, and use a measurement only where they say so. The precursor and the process may never have been tried, and volatility wasn't calculated. * marks an adsorbed species, (g) a gas and (s) a solid. Formulas show which atoms are joined, and no multiple bonds.", "caveat": "In rev-vdW-DF2's tests of this slab with Cl, CO and an adatom, a finer k-mesh than the energies' moved an energy of adsorption by up to 0.03 eV (1.9%), a wider cell (where the site was the same) by 0.01 eV (0.7%), and more held layers by 0.05 eV (3.6%), where the percentages are of those energies' mean size. The film is taken to be this form of the crystal, though it may grow in another, or be amorphous.", "series": ["Thermal ALD on D0₂₃-ZrAl₃(110) with Al(CH3)3 and then H2, in which the metal's precursor changes", "Thermal ALD on D0₂₃-ZrAl₃(110) from Zr(N(CH3)2)3Cp, in which the co-reactant changes", "Thermal ALD from Zr(N(CH3)2)3Cp and Al(CH3)3 and then H2, in which the film or its face changes"], "conditions": "Zr(N(CH3)2)3Cp at 10 Pa for 2 s, then Al(CH3)3 at 100 Pa for 10 s, then H2 at 100 Pa for 10 s, each followed by 5 s in vacuum. Single Al(CH3)3 units are in equilibrium with larger molecules, which are taken to land as such units with no barrier.", "method": {"slab": "The slab was cut from the crystal at rev-vdW-DF2's lattice (a = 4.007, c = 17.296 Å), and is 8.6 Å thick, with its lowest 57% of atoms held and Al outermost. In rev-vdW-DF2 it had the lowest surface energy of 26 endings of 5 low-index faces that aren't polar, each in its smallest cell, at chemical potentials midway between those of the film's equilibria with its two neighbouring solids.", "dft": "Plane-wave PAW DFT in our DFT code. Each adsorbed fragment and each step was calculated alone on a slab about 11 to 14 Å wide. Learned potentials proposed poses and paths, and rev-vdW-DF2 gave the structures and the adsorbates' harmonic vibrations. r²SCAN+rVV10, optB88-vdW and RPBE are single points on those. optB88-vdW is close kin to rev-vdW-DF2, so their agreement shows little. RPBE has no dispersion, and can leave a molecule unbound on those structures, which acts as a false barrier to its landing, so its kinetics means little for bulky precursors.", "network": "The steps were listed by rule: the loss of each ligand, the scissions of small fragments, chosen transfers of H and of ligands, and the ways to volatile products. A step outside that list may be faster. A metal complex or silane that any of our cycles doses is taken only in the pose in which it lands, even where a step makes it on the face. Some have a form that is lower by 0.2 to about 2 eV, so such a step can be far too slow. A larger ligand breaks down only by the one or two routes that a rough search with the learned potential PET-MAD found easiest, and takes H in one order. That choice matters: for one Ru precursor, adding other cycles' carbon fragments cut the growth 7 to 600 times, and the precursor's own deposition thousands of times. The co-reactant by itself runs on all this cycle's steps, which depend on the precursor's ligands, so its own deposit, and whether growth counts as self-limited, can differ greatly between cycles on one face.", "rates": "Harmonic transition-state theory, on the adsorbates' own modes less a saddle's lowest, with those under 50 cm⁻¹ raised to that, and ideal gases with their full entropy. There's no tunnelling, and equivalent paths count once. Diffusion and a molecule's landing in its adsorbed state are assumed to have no barrier. An atom joins or leaves a solid, with no barrier, as a bare adatom. On a flat face a lone one usually lies well above the solid, so the last ligand may leave more easily at a real step or island. A metal atom can also do so with one of the face's O, as at a kink, and in a further run with one halogen. Either can give etching, which may or may not be real. Where DFT's layers of a compound film's own elements, or of Al or Zn, gather into islands, atoms also pass straight between those and the solids, which can speed etching as well as growth, though a step's values are a lone adatom's. Other atoms first have to leave theirs.", "simulation": "Our own mean-field rate equations, with 15 sites a nm² and nothing fitted to measurements, ran from the clean face for up to 100 cycles. Residues can go on building up for thousands, so even a growth that isn't marked as still changing may later fall, or stop. By-products never return, one with a metal, Si or B but no C or H leaves no faster than its vapour pressure in that functional allows (where it isn't also a reactant, and the calculated solids and 100 Pa of O2 can make it up; RPBE's is often many powers of ten above the others', and can give false etching), and the face keeps its structure. In a cycle, residues stay on top and block the face, and a solid that their chemical potentials favour is only noted. The precursor was also run by itself, on the steps that all its cycles on this face share, and once more with its metal's carbides, nitrides, oxides and phosphides free to grow and one atomic layer of the film within reach. Any carbon of its own can also become graphite, with no barrier, in a third such run, and in no other. In those three its own O, and its N except on a nitride, are crowded as its other fragments are. No other solid has a surface of its own, so the model can miss the growth of an oxide that ends a real window. The cycles ended sooner only where they repeated exactly, or were very slow to integrate. Any others are marked as still changing if their deposit varied by over 5% plus 0.005 atoms a nm² in the last 30, unless they swing. A swing's mean can depend on the time steps. The metal and each calculated compound of the film's two elements can grow, with no barrier to nucleation or to mixing, though a bare metal atom reaches a compound only through its pure solid, and one atomic layer of the earlier film can react in each cycle, or in the whole of a reactant's run by itself. Many windows rest on that depth. Bare foreign adatoms that are under 1e-20 a site name no solid, unless the face also holds islands of them, or bare carbon chains.", "crowding": "A fragment's binding weakens as in DFT's layers of it, or of one with the same two or more atoms other than H, and steeply beyond the densest, which a small cell can make too sharp for a large ligand. Any other, and NH3, is raised by the layer's spreading pressure times its van der Waals footprint, and if it's volatile by at most its binding. Any attraction in DFT's layers is left out, unless single atoms gather into islands. A gas with a calculated vapour pressure counts as volatile above 1e-4 Pa, a sharp switch that can itself start or stop the growth. Only this cycle's own layers lend their curves, so another cycle on this face may crowd the same fragment differently. A molecule that may lie on top of the layer takes almost no room, so one that evaporates slowly can pile up past a layer. A metal complex's saddle is raised as its reactants are, and any other by the mean of its two sides. There are no hydrogen bonds between unlike species, so NH3 and H2O are hindered too much. In 5678 of our rev-vdW-DF2 calculations of a fragment or a saddle in a layer of another, made after this rule was chosen, the mean rise was 0.52 eV, and 0.80 eV by this rule, whose mean error was 0.50 eV (77% of the rises' mean size). 40% of those layers were of O, CO, Cl or F, and 75% on pure metals. A full layer can jam, since a step's products need their whole size in it, which can give a false lack of growth. Growth can be very sensitive to those sizes: making one residue 7% smaller cut one cycle's a hundredfold, and giving fragments that differ only in H their own sizes, in place of one, moved some onsets by over 200 K, in several functionals alike. The model also assumes that H crowds only H, that bare metal atoms crowd only each other, that a co-reactant's own O, N, halogen, Si, B, Al or Zn species crowd only each other (but for O beside a halide or oxide precursor), and that all the rest crowd each other. In DFT's layers those groups do crowd each other. The assumption stands in for a real layer's defects and for reactions on top of it, so the groups' amounts can add up to more than a real face holds. One further run has a single group. Where a layer was calculated in two cells, and its lone fragment binds more strongly in the wider one than in the narrower, that gain is left out, as is any smaller repulsion."}, "checks_against_measurements": ["This model missed our pass mark against published processes (70% of each outcome right, and temperatures within 50 K, better than guessing their median and 75% in order). So did an earlier version, whose cases guided its changes. It ran at its own doses, on flat faces, and is fitted to no case, but wasn't built blind to any. Growth counted, self-limited or not, at any temperature that the paper tried, unless one foreign solid stayed favoured. The figures are rev-vdW-DF2's. Its new cases are too few for a pass. Of 6 processes that grew the metal, it grew it in 3, but all of those are just old cases with one more dose. In 6 that grew an oxide or a nitride, it grew no metal, but nothing else either. For 7 precursors, its temperatures of decomposition were a mean 219 K from the published ones (42% of the absolute temperature; +162 K with its sign), or 120 K (23%; +40 K) if their carbon can become graphite, against 85 K for guessing their median. Many of the published ones are only upper bounds, and one is disputed. On the old cases, which are no test of the changes, it grew the metal in 19 of the 24 that did (RPBE in 4, and rev-vdW-DF2 in 2 if every adsorbate crowds every other), and wrongly in 3 of the 11 that didn't. It was off by 78 K (16%; +58 K) in 18 lowest reported temperatures of growth, against 47 K for guessing, and by 267 K (50%; +255 K) in 8 of decomposition, or 126 K (24%; +37 K) with graphite, against 86 K. Temperatures outside 50 to 650 °C count as those ends, and without graphite 9 of the 15 precursors didn't decompose below 650 °C. Most of the processes that grew the metal burn the ligands of Ru, Rh or Ir, and none confirms the model's growth from a chloride, or of a silicide or an aluminide.", "The model also missed our pass mark on published processes for Co, Cu, Ni, Pt, W and four nitrides, with no silicide or aluminide among them. They were listed beforehand, but the model was then changed after runs on closely related cycles, and a few weren't calculated. In rev-vdW-DF2 it grew the metal in 13 of 15 that did (7 if every adsorbate crowds every other, and 4 in RPBE), though two of those were only a Cu precursor's own decomposition. The count stayed at 13 until more of nitrogen's steps were added, which made it 14, but that came after these results had been seen, so the gain is no test. It grew the metal in just 2 of 12 more that had been set aside as poorer tests. It grew a conducting nitride in 2 of 10 that did, and only from 450 °C. Of 28 that gave an oxide, another nitride or nothing, it wrongly grew the conductor in 11 (4 with that crowding), and nothing in 14. With O₂ or O₃ as the only co-reactant, all 12 processes of Co, Cu, Ni and W really gave oxides, but it gave the metal in 7. It was off by a mean 122 K (23% of the absolute temperature; +89 K with its sign) in 11 lowest reported temperatures of growth, most of all on the nitrides, against 79 K for guessing their median. In 11 temperatures of decomposition, many only bounds and none on Cu or Ni, it was off by 264 K (51%; +264 K), or 135 K (26%; +84 K) with graphite, against 66 K. Those figures count as 650 °C the 2 that didn't grow below that, and the 7 that didn't decompose (1 with graphite).", "Against the tabulated enthalpies of 26 whole reactions of 12 precursors (halides, carbonyls and RuO₄), for each molecule of precursor, the mean absolute error was 1.57 eV (47% of the mean size) in rev-vdW-DF2, 1.59 (47%) in r²SCAN+rVV10, 1.94 (57%) in optB88-vdW and 1.76 (52%) in RPBE. Every one was too far uphill in every method, so the methods' spread doesn't show this error. VASP repeated three of them in all but RPBE, and was a further 0.05 to 0.36 eV uphill (2% to 13% of the error). In rev-vdW-DF2, 93 differences between them of over 0.3 eV (5.1 on average) were 15% off, and 95% had the right sign. So rev-vdW-DF2 missed our pass mark (0.5 eV and 15%). For 3 that burn two precursors' ligands, the mean absolute error was 5.53 eV (8.9% of the mean size) in rev-vdW-DF2, 4.46 (7.1%) in r²SCAN+rVV10, 5.67 (9.1%) in optB88-vdW and 4.88 (7.8%) in RPBE. So rev-vdW-DF2 missed our pass mark (the same).", "Against 15 barriers of small molecules on Ru, Rh, Ir and NiAl, derived from measurements (three are those of functionals that match molecular beams, one of them RPBE), the mean absolute error was 0.41 eV (46% of the mean size) in rev-vdW-DF2, 0.50 (55%) in r²SCAN+rVV10, 0.35 (39%) in optB88-vdW and 0.16 (18%) in RPBE. On average rev-vdW-DF2 put the 7 from the gas 0.56 eV (77%) too low, the 5 splittings on the surface 0.29 eV (31%) too low and the 3 recombinations 0.28 eV (22%) too high. In rev-vdW-DF2, 29 differences between them of over 0.2 eV (0.87 on average) were 58% off, and 86% had the right sign. So rev-vdW-DF2 missed our pass mark (0.2 eV and 25%, with differences under 50% off and 85% right in sign). RPBE met it. Trends between faces are barely tested. No measured case had a halogen, a precursor or a large ligand, or was on Mo or a silicide.", "Against 9 binding energies of H, O and small molecules on Ru, Rh and Ir, derived from measurements, the mean absolute error was 0.33 eV (29% of the mean size) in rev-vdW-DF2, 0.49 (43%) in r²SCAN+rVV10, 0.33 (29%) in optB88-vdW and 0.29 (25%) in RPBE. In rev-vdW-DF2, all of them were too strong. RPBE's error is mostly that of NH₃ and two alkanes, which it binds too weakly or not at all. In rev-vdW-DF2, 7 differences between them of over 0.2 eV (0.61 on average) were 25% off, and 100% had the right sign. So rev-vdW-DF2 missed our pass mark (0.2 eV and 25%, with differences under 50% off and 85% right in sign). Trends between faces are barely tested. No measured case had a halogen, a precursor or a large ligand, or was on Mo or a compound."], "this_network": {"fragments": 88, "steps": {"with a saddle": 134, "with no saddle on their lowest proposed path": 3, "with an estimated top": 2}, "layers": 17}, "how_steps_are_given": "Each functional's list is the reaction energy and the barrier (electronic, in eV), and log10 of the rate constant per second at 200, 300 and 400 °C. All are for the bare face, and count from reactants that lie apart, so crowding changes them. A rate is the constant times each reactant's coverage, and a landing's is for one site at its dose's pressure. The bonds and the prefactor are rev-vdW-DF2's, and the prefactor goes with the electronic barrier at 300 °C. The lists of fastest steps rank only scissions, chosen transfers and desorption, and not additions or most other reverse steps, which may be faster.", "cycle": {"simulation": "rev-vdW-DF2's at 400 °C", "outcome": "no growth of ZrAl3, with solid C favoured; the co-reactant by itself, from the clean face, goes on depositing its own metal", "route": "A closed route for one unit of film, which doesn't run at any useful rate. It's pieced together from the commonest steps in any of that simulation's cycles, with a preference for taking up a co-reactant and for ordinary by-products. On balance this route takes up no H2. It builds more of a large ligand than it takes up, by running that ligand's breakdown backwards. That is unlikely to be real, as the listed steps can make few other large molecules.", "net": {"reaction": "Zr(N(CH3)2)3Cp(g) + 13/2 Al(CH3)3(g) → ZrAl3(s) + 7/2 Al(CH3)2Cp(g) + 3 CH3NCH2(g) + 14 H2(g)", "electronic energy, and free energy at 200, 300 and 400 °C with each gas at 1 bar, in eV": {"rev-vdW-DF2": [9.79, 1.33, 0.05, -1.26], "r²SCAN+rVV10": [11.34, 2.88, 1.6, 0.29], "optB88-vdW": [10.46, 2.0, 0.72, -0.59], "RPBE": [10.28, 1.83, 0.55, -0.76]}, "agreement": "The functionals agree on the sign at 300 °C, where they differ by up to 1.55 eV, or 212% of its mean size."}, "doses": [{"dose": "Zr(N(CH3)2)3Cp", "sum": "Zr(N(CH3)2)3Cp(g) → Zr(cyclo[CCHCHCHCH])* + 3 CH3NCH2(g) + 2 H2(g)", "steps": [{"step": "Zr(N(CH3)2)3Cp(g) → Zr(N(CH3)2)3(Cp)*", "rev-vdW-DF2": [-1.64, 0.0, 3.7, 3.6, 3.6], "r²SCAN+rVV10": [-1.84, 0.0, 3.7, 3.6, 3.6], "optB88-vdW": [-1.74, 0.0, 3.7, 3.6, 3.6], "RPBE": [0.44, 0.44, -10.4, -9.4, -8.6]}, {"step": "Zr(N(CH3)2)3(Cp)* → Zr(N(CH3)2)2(Cp)* + N(CH3)2*", "rev-vdW-DF2": [-2.13, 0.16, 9.8, 10.1, 10.3], "r²SCAN+rVV10": [-2.2, 0.2, 9.3, 9.8, 10.0], "optB88-vdW": [-2.02, 0.19, 9.5, 9.9, 10.1], "RPBE": [-1.95, 0.51, 6.1, 7.1, 7.8], "bonds_at_the_saddle": "Zr–N 2.94 Å", "log10_prefactor": 11.5}, {"step": "Zr(N(CH3)2)2(Cp)* → Zr(N(CH3)2)(Cp)* + N(CH3)2*", "rev-vdW-DF2": [-0.78, 0.81, 5.6, 7.0, 8.1], "r²SCAN+rVV10": [-0.81, 0.94, 4.2, 5.9, 7.1], "optB88-vdW": [-0.74, 0.8, 5.7, 7.2, 8.2], "RPBE": [-1.02, 0.66, 7.1, 8.3, 9.1], "bonds_at_the_saddle": "Zr–N 3.86 Å", "log10_prefactor": 14.2}, {"step": "Zr(N(CH3)2)(Cp)* → Zr(Cp)* + N(CH3)2*", "rev-vdW-DF2": [-0.37, 1.02, 2.5, 4.4, 5.7], "r²SCAN+rVV10": [-0.36, 1.15, 1.1, 3.2, 4.7], "optB88-vdW": [-0.36, 0.99, 2.9, 4.6, 5.9], "RPBE": [-0.59, 0.81, 4.7, 6.2, 7.2], "bonds_at_the_saddle": "Zr–N 3.70 Å", "log10_prefactor": 13.3}, {"step": "Zr(Cp)* → Zr(cyclo[CCHCHCHCH])* + H*", "rev-vdW-DF2": [0.56, 1.76, -4.6, -1.7, 0.4], "r²SCAN+rVV10": [0.59, 1.84, -5.6, -2.5, -0.3], "optB88-vdW": [0.58, 1.83, -5.4, -2.3, -0.1], "RPBE": [0.76, 1.98, -7.0, -3.6, -1.2], "bonds_at_the_saddle": "C–H 1.61 Å", "log10_prefactor": 13.8}, {"step": "N(CH3)2* → CH3NCH2* + H*", "times": "3", "rev-vdW-DF2": [0.98, 1.55, -1.7, 1.0, 2.8], "r²SCAN+rVV10": [1.07, 1.67, -3.0, -0.1, 1.9], "optB88-vdW": [0.95, 1.49, -1.1, 1.4, 3.3], "RPBE": [1.18, 1.46, -0.7, 1.8, 3.5], "bonds_at_the_saddle": "C–H 2.05 Å", "log10_prefactor": 14.6}, {"step": "CH3NCH2* → CH3NCH2(g)", "times": "3", "rev-vdW-DF2": [1.59, 1.59, 1.7, 4.6, 6.5], "r²SCAN+rVV10": [1.68, 1.68, 0.8, 3.8, 5.9], "optB88-vdW": [1.64, 1.64, 1.2, 4.1, 6.2], "RPBE": [0.67, 0.67, 11.6, 12.7, 13.1], "log10_prefactor": 18.6}, {"step": "2 H* → H2*", "times": "2", "note": "Its top is the highest of several saddles.", "rev-vdW-DF2": [0.5, 1.0, 2.9, 4.7, 6.0], "r²SCAN+rVV10": [0.6, 1.1, 1.8, 3.8, 5.2], "optB88-vdW": [0.48, 1.07, 2.1, 4.1, 5.5], "RPBE": [0.38, 1.03, 2.6, 4.5, 5.8], "bonds_at_the_saddle": "H–H 1.08 Å", "log10_prefactor": 13.5}, {"step": "H2* → H2(g)", "times": "2", "rev-vdW-DF2": [0.06, 0.06, 11.4, 11.4, 11.3], "r²SCAN+rVV10": [0.05, 0.05, 11.5, 11.4, 11.4], "optB88-vdW": [0.07, 0.07, 11.3, 11.3, 11.2], "RPBE": [-0.01, 0.0, 12.1, 11.9, 11.8], "log10_prefactor": 11.9}]}, {"dose": "Al(CH3)3", "sum": "Zr(cyclo[CCHCHCHCH])* + 13/2 Al(CH3)3(g) → ZrAl3(s) + 7/2 Al(CH3)2Cp(g) + 12 H2(g)", "steps": [{"step": "Zr(cyclo[CCHCHCHCH])* → Zr* + cyclo[CCHCHCHCH]*", "rev-vdW-DF2": [1.69, 2.29, -10.9, -6.7, -3.7], "r²SCAN+rVV10": [1.77, 2.48, -12.9, -8.3, -5.1], "optB88-vdW": [1.63, 2.25, -10.5, -6.3, -3.4], "RPBE": [1.57, 2.3, -10.9, -6.7, -3.8], "bonds_at_the_saddle": "Zr–C 3.70 Å", "log10_prefactor": 13.5}, {"step": "Al(CH3)3(g) → Al(CH3)3*", "times": "13/2", "rev-vdW-DF2": [-1.23, 0.0, 5.0, 4.9, 4.9], "r²SCAN+rVV10": [-1.44, 0.0, 5.0, 4.9, 4.9], "optB88-vdW": [-1.17, 0.0, 5.0, 4.9, 4.9], "RPBE": [-0.35, 0.0, 2.8, 2.4, 2.1]}, {"step": "Al(CH3)3* → Al(CH3)2* + CH3*, with no saddle by assumption", "times": "13/2", "note": "Many starts of Al(CH3)3* fell apart as they relaxed on the learned potential PET-MAD, so the simulation lets it split and rejoin with no saddle, beside any path that has one. DFT didn't test that.", "reaction_energy_eV": {"rev-vdW-DF2": 0.03, "r²SCAN+rVV10": 0.13, "optB88-vdW": 0.02, "RPBE": -0.11}}, {"step": "Al(CH3)2* → Al(CH3)* + CH3*", "times": "13/2", "rev-vdW-DF2": [-0.11, 0.01, 12.6, 12.7, 12.7], "r²SCAN+rVV10": [-0.11, 0.04, 12.3, 12.4, 12.4], "optB88-vdW": [-0.12, 0.0, 12.7, 12.7, 12.7], "RPBE": [-0.23, 0.0, 12.7, 12.7, 12.7], "bonds_at_the_saddle": "Al–C 2.52 Å", "log10_prefactor": 12.7}, {"step": "Al(CH3)* → Al* + CH3*", "times": "3", "rev-vdW-DF2": [0.13, 0.81, 3.8, 5.2, 6.2], "r²SCAN+rVV10": [0.23, 0.9, 2.8, 4.4, 5.5], "optB88-vdW": [0.11, 0.82, 3.6, 5.1, 6.1], "RPBE": [0.17, 0.91, 2.7, 4.3, 5.5], "bonds_at_the_saddle": "Al–C 2.36 Å", "log10_prefactor": 12.3}, {"step": "CH3* → CH2* + H*", "times": "25/2", "rev-vdW-DF2": [-0.19, 1.27, -0.1, 2.0, 3.5], "r²SCAN+rVV10": [-0.21, 1.28, -0.2, 1.9, 3.4], "optB88-vdW": [-0.19, 1.35, -0.9, 1.3, 2.9], "RPBE": [-0.04, 1.44, -1.8, 0.6, 2.3], "bonds_at_the_saddle": "C–H 1.62 Å", "log10_prefactor": 13.2}, {"step": "CH2* → CH* + H*", "times": "25/2", "rev-vdW-DF2": [0.4, 1.18, 2.0, 3.9, 5.3], "r²SCAN+rVV10": [0.32, 1.28, 0.9, 3.1, 4.6], "optB88-vdW": [0.4, 1.22, 1.6, 3.6, 5.0], "RPBE": [0.58, 1.36, 0.1, 2.4, 4.0], "bonds_at_the_saddle": "C–H 1.75 Å", "log10_prefactor": 14.3}, {"step": "2 CH* → C2H2*", "times": "5", "rev-vdW-DF2": [-0.13, 0.97, 2.0, 3.8, 5.0], "r²SCAN+rVV10": [-0.02, 1.27, -1.2, 1.1, 2.8], "optB88-vdW": [-0.02, 1.03, 1.3, 3.3, 4.6], "RPBE": [-0.18, 0.96, 2.1, 3.9, 5.1], "bonds_at_the_saddle": "C–C 2.19 Å", "log10_prefactor": 12.3}, {"step": "C2H2* → CHC* + H*", "times": "5", "rev-vdW-DF2": [0.8, 1.63, -2.1, 0.7, 2.7], "r²SCAN+rVV10": [0.99, 1.89, -4.8, -1.6, 0.7], "optB88-vdW": [0.78, 1.61, -1.8, 0.9, 2.8], "RPBE": [0.84, 1.67, -2.4, 0.4, 2.4], "bonds_at_the_saddle": "C–H 1.92 Å", "log10_prefactor": 15.1}, {"step": "CHC* + CH* → CHCHC*", "times": "5/2", "rev-vdW-DF2": [-0.54, 0.82, 3.9, 5.4, 6.5], "r²SCAN+rVV10": [-0.48, 0.86, 3.4, 5.1, 6.2], "optB88-vdW": [-0.48, 0.84, 3.6, 5.2, 6.3], "RPBE": [-0.64, 0.81, 3.9, 5.5, 6.5], "bonds_at_the_saddle": "C–C 2.09 Å", "log10_prefactor": 12.6}, {"step": "CHCHC* + CHC* → CCHCHCHC*", "times": "5/2", "rev-vdW-DF2": [-0.3, 0.87, 3.7, 5.3, 6.4], "r²SCAN+rVV10": [-0.37, 0.97, 2.6, 4.4, 5.7], "optB88-vdW": [-0.36, 0.88, 3.5, 5.2, 6.3], "RPBE": [-0.44, 0.95, 2.8, 4.6, 5.8], "bonds_at_the_saddle": "C–C 2.12 Å", "log10_prefactor": 12.9}, {"step": "CCHCHCHC* → cyclo[CCCHCHCH]*", "times": "5/2", "rev-vdW-DF2": [-0.64, 0.34, 9.3, 10.0, 10.4], "r²SCAN+rVV10": [-0.59, 0.44, 8.2, 9.1, 9.6], "optB88-vdW": [-0.51, 0.4, 8.7, 9.4, 10.0], "RPBE": [-0.65, 0.3, 9.8, 10.3, 10.7], "bonds_at_the_saddle": "C–C 2.25 Å", "log10_prefactor": 13.0}, {"step": "cyclo[CCCHCHCH]* + H* → cyclo[CCHCHCHCH]*", "times": "5/2", "rev-vdW-DF2": [0.02, 1.0, 2.6, 4.5, 5.8], "r²SCAN+rVV10": [0.03, 0.97, 2.9, 4.7, 6.0], "optB88-vdW": [-0.04, 1.03, 2.3, 4.2, 5.6], "RPBE": [-0.32, 0.94, 3.1, 4.9, 6.2], "bonds_at_the_saddle": "C–H 1.59 Å", "log10_prefactor": 13.2}, {"step": "cyclo[CCHCHCHCH]* + H* → (Cp)*", "times": "7/2", "rev-vdW-DF2": [-0.28, 0.95, 3.2, 4.9, 6.1], "r²SCAN+rVV10": [-0.3, 0.99, 2.8, 4.5, 5.8], "optB88-vdW": [-0.25, 1.07, 1.9, 3.8, 5.2], "RPBE": [-0.3, 1.12, 1.4, 3.4, 4.9], "bonds_at_the_saddle": "C–H 1.67 Å", "log10_prefactor": 13.2}, {"step": "Al(CH3)* + (Cp)* → Al(CH3)(Cp)*", "times": "7/2", "note": "Its lowest proposed path had no saddle. Any further barrier is the height of a pose on that path over the lowest one.", "rev-vdW-DF2": [0.25, 0.25, 9.6, 10.1, 10.5], "r²SCAN+rVV10": [0.31, 0.31, 8.9, 9.5, 10.0], "optB88-vdW": [0.24, 0.24, 9.7, 10.2, 10.6], "RPBE": [0.41, 0.41, 7.9, 8.7, 9.3], "log10_prefactor": 12.3}, {"step": "Al(CH3)(Cp)* + CH3* → Al(CH3)2(Cp)*", "times": "7/2", "rev-vdW-DF2": [0.05, 0.05, 10.5, 10.6, 10.7], "r²SCAN+rVV10": [-0.04, 0.0, 11.4, 11.3, 11.3], "optB88-vdW": [0.08, 0.08, 10.2, 10.4, 10.5], "RPBE": [0.28, 0.28, 8.2, 8.7, 9.0], "bonds_at_the_saddle": "Al–C 2.35 Å", "log10_prefactor": 11.1}, {"step": "Al(CH3)2(Cp)* → Al(CH3)2Cp(g)", "times": "7/2", "rev-vdW-DF2": [1.44, 1.44, 4.2, 6.7, 8.5], "r²SCAN+rVV10": [1.59, 1.59, 2.7, 5.5, 7.4], "optB88-vdW": [1.38, 1.38, 4.9, 7.3, 9.0], "RPBE": [0.12, 0.12, 13.0, 13.1, 13.1], "log10_prefactor": 19.4}, {"step": "2 H* → H2*", "times": "12", "values": "as above"}, {"step": "H2* → H2(g)", "times": "12", "values": "as above"}, {"step": "Zr* → Zr(s)", "reaction_energy_eV": {"rev-vdW-DF2": -0.55, "r²SCAN+rVV10": -0.43, "optB88-vdW": -0.56, "RPBE": -0.34}}, {"step": "2/3 Zr(s) + Al* → 1/3 Zr2Al3(s)", "times": "3/2", "reaction_energy_eV": {"rev-vdW-DF2": -0.89, "r²SCAN+rVV10": -1.02, "optB88-vdW": -0.87, "RPBE": -0.86}}, {"step": "1/3 Zr2Al3(s) + Al* → 2/3 ZrAl3(s)", "times": "3/2", "reaction_energy_eV": {"rev-vdW-DF2": -0.47, "r²SCAN+rVV10": -0.51, "optB88-vdW": -0.44, "RPBE": -0.42}}]}]}, "competing_reactions": {"fastest_steps_of_each_reactant_and_ligand": {"Zr(N(CH3)2)3(Cp)*": [{"step": "Zr(N(CH3)2)3(Cp)* → Zr(N(CH3)2)2(Cp)* + N(CH3)2*", "values": "as above"}, {"step": "Zr(N(CH3)2)3(Cp)* → Zr(N(CH3)2)3Cp(g)", "rev-vdW-DF2": [1.64, 1.64, 5.0, 7.8, 9.8], "r²SCAN+rVV10": [1.84, 1.84, 2.9, 6.1, 8.3], "optB88-vdW": [1.74, 1.74, 4.0, 7.0, 9.0], "RPBE": [-0.44, 0.0, 13.0, 13.1, 13.1], "log10_prefactor": 22.2}, {"step": "Zr(N(CH3)2)3(Cp)* → Zr(CH3NCH2)(N(CH3)2)2(Cp)* + H*", "rev-vdW-DF2": [-0.61, 0.68, 5.8, 6.9, 7.6], "r²SCAN+rVV10": [-0.64, 0.76, 4.9, 6.1, 6.9], "optB88-vdW": [-0.6, 0.73, 5.3, 6.4, 7.2], "RPBE": [-0.22, 1.06, 1.8, 3.5, 4.7], "bonds_at_the_saddle": "C–H 1.54 Å", "log10_prefactor": 12.8}], "Al(CH3)3*": [{"step": "Al(CH3)3* → Al(CH3)2* + CH3*", "note": "In DFT further bonds parted beyond its top.", "rev-vdW-DF2": [0.03, 0.03, 12.6, 12.6, 12.7], "r²SCAN+rVV10": [0.13, 0.13, 12.4, 12.4, 12.5], "optB88-vdW": [0.02, 0.02, 12.6, 12.6, 12.7], "RPBE": [-0.11, 0.01, 12.7, 12.7, 12.7], "bonds_at_the_saddle": "Al–C 2.56 Å", "log10_prefactor": 12.9}, {"step": "Al(CH3)3* → Al(CH3)3(g)", "rev-vdW-DF2": [1.23, 1.23, 5.9, 8.0, 9.4], "r²SCAN+rVV10": [1.44, 1.44, 3.6, 6.1, 7.8], "optB88-vdW": [1.17, 1.17, 6.4, 8.4, 9.8], "RPBE": [0.35, 0.35, 13.0, 13.1, 13.1], "log10_prefactor": 18.8}], "H2*": [{"step": "H2* → H2(g)", "values": "as above"}, {"step": "H2* → 2 H*", "note": "Its top is the highest of several saddles.", "rev-vdW-DF2": [-0.5, 0.49, 5.4, 6.1, 6.6], "r²SCAN+rVV10": [-0.6, 0.51, 5.2, 6.0, 6.5], "optB88-vdW": [-0.48, 0.59, 4.4, 5.3, 5.9], "RPBE": [-0.38, 0.65, 3.7, 4.7, 5.4], "bonds_at_the_saddle": "H–H 1.08 Å", "log10_prefactor": 10.4}], "N(CH3)2*": [{"step": "N(CH3)2* → CH3NCH2* + H*", "values": "as above"}, {"step": "N(CH3)2* → CH3N* + CH3*", "rev-vdW-DF2": [-0.1, 2.13, -7.3, -3.5, -0.8], "r²SCAN+rVV10": [-0.07, 2.31, -9.1, -5.0, -2.1], "optB88-vdW": [-0.21, 2.08, -6.7, -3.0, -0.4], "RPBE": [-0.07, 2.15, -7.4, -3.6, -0.9], "bonds_at_the_saddle": "N–C 2.25 Å", "log10_prefactor": 15.3}], "(Cp)*": [{"step": "(Cp)* → cyclo[CCHCHCHCH]* + H*", "rev-vdW-DF2": [0.28, 1.22, 1.5, 3.5, 4.9], "r²SCAN+rVV10": [0.3, 1.29, 0.8, 2.9, 4.4], "optB88-vdW": [0.25, 1.32, 0.5, 2.7, 4.2], "RPBE": [0.3, 1.41, -0.5, 1.8, 3.4], "bonds_at_the_saddle": "C–H 1.67 Å", "log10_prefactor": 14.2}], "CH3*": [{"step": "CH3* → CH2* + H*", "values": "as above"}, {"step": "CH3* → CH3(g)", "rev-vdW-DF2": [2.19, 2.19, -6.6, -2.8, -0.2], "r²SCAN+rVV10": [2.03, 2.03, -5.0, -1.5, 1.0], "optB88-vdW": [2.19, 2.19, -6.7, -2.8, -0.2], "RPBE": [1.84, 1.84, -3.0, 0.2, 2.4], "log10_prefactor": 16.4}]}, "the_precursor_alone": {"about": "One dose and purge of the precursor on the clean face at 400 °C, in rev-vdW-DF2's simulation.", "gases_given_off_less_taken_up_per_nm2": {"H2(g)": 6.7, "Zr(N(CH3)2)3Cp(g)": -0.93, "CH3NCH2(g)": 0.49, "C2H2(g)": 0.021, "HCN(g)": 0.014}, "left_on_each_nm2": {"N*": 2.3, "C*": 0.79, "Zr(cyclo[CCHCHCHCH])*": 0.6, "C2*": 0.42, "Zr(Cp)*": 0.33, "CCHCHCC*": 0.29}, "one_of_its_routes": "Zr(N(CH3)2)3Cp(g) → Zr(Cp)* + 3 CH3NCH2(g) + 3/2 H2(g)", "steps": [{"step": "Zr(N(CH3)2)3Cp(g) → Zr(N(CH3)2)3(Cp)*", "values": "as above"}, {"step": "Zr(N(CH3)2)3(Cp)* → Zr(N(CH3)2)2(Cp)* + N(CH3)2*", "values": "as above"}, {"step": "Zr(N(CH3)2)2(Cp)* → Zr(N(CH3)2)(Cp)* + N(CH3)2*", "values": "as above"}, {"step": "Zr(N(CH3)2)(Cp)* → Zr(Cp)* + N(CH3)2*", "values": "as above"}, {"step": "N(CH3)2* → CH3NCH2* + H*", "times": "3", "values": "as above"}, {"step": "CH3NCH2* → CH3NCH2(g)", "times": "3", "values": "as above"}, {"step": "2 H* → H2*", "times": "3/2", "values": "as above"}, {"step": "H2* → H2(g)", "times": "3/2", "values": "as above"}]}, "by_thermodynamics": {"about": "Each reactant's most favourable overall reaction by itself or with the film, whatever its rate, among the calculated solids and this network's gases, by rev-vdW-DF2's free energy at 300 °C.", "Zr(N(CH3)2)3Cp": {"reaction": "49/13 ZrAl3(s) + Zr(N(CH3)2)3Cp(g) → 27/13 Al4C3(s) + 3 AlN(s) + 62/13 ZrC(s) + 23/2 H2(g)", "electronic energy, and free energy at 200, 300 and 400 °C with each gas at 1 bar, in eV": {"rev-vdW-DF2": [-9.28, -16.95, -17.99, -19.06], "r²SCAN+rVV10": [-9.88, -17.55, -18.59, -19.66], "optB88-vdW": [-11.22, -18.89, -19.93, -21.0], "RPBE": [-4.07, -11.74, -12.77, -13.85]}, "agreement": "The functionals agree on the sign at 300 °C, where they differ by up to 7.16 eV, or 41% of its mean size."}, "Al(CH3)3": {"reaction": "9/13 ZrAl3(s) + Al(CH3)3(g) → 10/13 Al4C3(s) + 9/13 ZrC(s) + 9/2 H2(g)", "electronic energy, and free energy at 200, 300 and 400 °C with each gas at 1 bar, in eV": {"rev-vdW-DF2": [0.05, -2.14, -2.42, -2.72], "r²SCAN+rVV10": [0.12, -2.06, -2.35, -2.65], "optB88-vdW": [-0.24, -2.43, -2.71, -3.01], "RPBE": [1.48, -0.71, -0.99, -1.29]}, "agreement": "The functionals agree on the sign at 300 °C, where they differ by up to 1.72 eV, or 81% of its mean size."}, "H2": "none"}, "decomposition_in_the_gas": {"method": "Single points in Gaussian bases in our DFT code, on PBE0-D3(BJ) structures, for the single steps that a search with the learned potential OrbMol-v2 found likeliest. Saddles have transition-state theory's rates, and bonds that break without one a ceiling, from rejoining at every collision. The rates are for 10 Pa of the vapour in 100 Pa of N2, and are forward ones alone, so less is lost where the products rejoin. Surfaces, chains and routes of several steps aren't counted, and can be far faster. Against 5 measured rates of silanes' and aluminium alkyls' eliminations at high pressure, the rates were off by a mean factor of 18.1 in ωB97M-V, 19.8 in PBE0-D3(BJ) and 86.0 in r²SCAN-D4. As free-energy barriers, in ωB97M-V, 8 differences between them of over 0.2 eV (0.68 on average) were 29% off, and 100% had the right sign. So ωB97M-V missed our pass mark (tenfold, with differences under 50% off and 85% right in sign). No transition metal's rate was checked, nor the slowing at low pressure. These rates aren't in the simulation.", "Zr(N(CH3)2)3Cp": {"fastest_at_400_°C": "Zr(N(CH3)2)3Cp → Zr(CH3NCH2)(N(CH3)2)Cp + HN(CH3)2", "log10 of the calculated channels' forward rate per second at 200, 300 and 400 °C": {"ωB97M-V": [-3.5, 0.3, 2.1], "PBE0-D3(BJ)": [-3.2, 0.6, 3.2], "r²SCAN-D4": [-3.8, 0.2, 3.0], "ωB97M(2)": [-3.7, 0.2, 2.3]}}, "Al(CH3)3": {"fastest_at_400_°C": "Al(CH3)3 → Al(CH3)2 + CH3", "log10 of a ceiling on the calculated channels' forward rate per second at 200, 300 and 400 °C": {"ωB97M-V": [-21.6, -14.8, -9.9], "PBE0-D3(BJ)": [-18.9, -12.6, -8.1], "r²SCAN-D4": [-17.6, -11.4, -7.1], "ωB97M(2)": [-21.1, -14.3, -9.6], "CCSD(T)": [-20.3, -13.7, -9.0]}}, "H2": {"fastest_at_400_°C": "H2 → 2 H", "log10 of a ceiling on the calculated channels' forward rate per second at 200, 300 and 400 °C": {"ωB97M-V": [-39.8, -31.6, -25.8], "PBE0-D3(BJ)": [-38.0, -30.1, -24.5], "r²SCAN-D4": [-39.4, -31.3, -25.6], "ωB97M(2)": [-39.8, -31.6, -25.8], "CCSD(T)": [-40.2, -31.9, -26.1]}}}}, "simulated_growth": {"about": "Simulated every 25 °C. Growth is the metal's atoms a nm² in the last cycle, and counts from 0.15. It's unlimited, as in chemical vapour deposition, if it's over 30 or if a dose of the precursor by itself still deposits over a quarter as much after 200 to 1,900 s of it, on the shared steps, which lack any traps or routes that this cycle's add. That deposit may then still be changing, by tenfold or more. What one reactant deposits otherwise is named at about that share, and etching is a net loss of the metal. Such rates assume an endless supply of gas. Self-limited growth needn't be saturated, since the cycle may clear the residues that stop a reactant by itself. A window is where growth is self-limited, the metal's share of the deposit is within 9 at.% of the film's, the precursor doesn't go on depositing with its residues, and no foreign solid is named. One is named only if it's favoured at the end of every dose (in unlimited growth, of the precursor's), among the elements and the incomplete set of compounds, nearly all binary, that were calculated. The face also has to hold over one atom a nm² of each of its foreign elements, even if only in whole ligands, so a solid may be favoured within a window too. Of several, the one that gains most for each of its atoms is named, though another may be more stable. All four functionals put every checked deposition from a halide, a carbonyl or RuO4 too far uphill, by about half of its enthalpy's mean size, so a lack of growth, or etching, may be false even where they agree.", "doubt": "The precursor's carbon has no sink in the model's main runs, so any that stays shuts the face, and limits the growth by assumption. A lack of deposition by the precursor alone, or a window's upper end, is therefore no sign that it's stable. In the other limit, if its carbon can also become graphite with no barrier, which may be too easy, the precursor alone first goes on depositing at 500 °C in rev-vdW-DF2. Only bare C atoms and chains become graphite, so any other fragments can jam the face, and delay that by over 100 K.", "rev-vdW-DF2": {"outcomes": {"50 °C": "no growth of ZrAl3, with solid ZrC favoured", "75 to 100 °C": "no growth of ZrAl3, with solid ZrN favoured", "125 to 150 °C": "no growth of ZrAl3, with solid ZrC favoured", "175 °C": "no growth of ZrAl3, with solid C favoured", "200 to 225 °C": "no growth of ZrAl3, with solid ZrC favoured", "250 °C": "no growth of ZrAl3, with solid ZrN favoured", "275 to 325 °C": "no growth of ZrAl3, with solid ZrC favoured", "350 °C": "no growth of ZrAl3, with solid ZrC favoured; the co-reactant by itself, from the clean face, goes on depositing its own metal", "375 to 400 °C": "no growth of ZrAl3, with solid C favoured; the co-reactant by itself, from the clean face, goes on depositing its own metal", "425 °C": "the cycles deposit an excess of the co-reactant's metal, with solid C favoured; the co-reactant by itself, from the clean face, goes on depositing its own metal", "450 °C": "growth, off the film's composition, with solid C favoured; the co-reactant by itself, from the clean face, goes on depositing its own metal", "475 to 525 °C": "the cycles deposit an excess of the co-reactant's metal, off the film's composition, with solid C favoured; the co-reactant by itself, from the clean face, goes on depositing its own metal", "550 to 650 °C": "the cycles deposit an excess of the co-reactant's metal, off the film's composition; the co-reactant by itself, from the clean face, goes on depositing its own metal"}, "°C": [100, 150, 200, 250, 300, 350, 400], "Zr in a cycle": [0, 0, 0, 0, 0, 0, 0.01], "Al in a cycle": [0, 0, -0.018, 0, 0, 0, 0.032], "Zr from the precursor alone, with no sink for its carbon": [0, 0, 0, 0, 0, 0, 0], "Zr from the precursor alone, if its residues can form solids, and its carbon graphite, with no barrier": [0, 0, 0, 0, 0, 0, 0], "atoms from Al(CH3)3 alone, in one dose after a long exposure of the clean face": [0, 0, 0, 0, 0, 0.37, 3.7], "where_the_film_loses_almost_only_Al,_which_can't_last": "200 °C", "C left in broken ligands by its first dose": [0, 0, 0, 2.6, 4.4, 6.4, 7.5], "at_400_°C_where_the_cycles_give_no_growth": {"left_on_each_nm2": {"Al*": 9.2, "Zr(cyclo[CCHCHCHCH])*": 1.6, "Zr(Cp)*": 0.95}, "most_limiting_step": "Zr(cyclo[CCHCHCHCH])* → Zr* + cyclo[CCHCHCHCH]*, in the dose and purge of Al(CH3)3. Its barrier on the bare face is 2.29 eV. Made ten times faster both ways, it raises the growth a few cycles later from 0.01 to 0.087, the most of 43 tried that pile up no residue. Over the last 20 of 200 more cycles the mean growth is 0.087 with that haste, and 0.01 without. It makes a bare adatom, which real growth may not need."}}, "r²SCAN+rVV10": {"outcomes": {"50 to 75 °C": "no growth of ZrAl3, with solid AlN favoured", "100 to 175 °C": "no growth of ZrAl3, with solid ZrC favoured", "200 to 250 °C": "no growth of ZrAl3, with solid C favoured", "275 °C": "no growth of ZrAl3, with solid C favoured; the co-reactant by itself, from the clean face, goes on depositing its own metal", "300 °C": "no growth of ZrAl3, with solid AlN favoured; the co-reactant by itself, from the clean face, goes on depositing its own metal", "325 to 500 °C": "the cycles deposit an excess of the co-reactant's metal, with solid C favoured; the co-reactant by itself, from the clean face, goes on depositing its own metal", "525 to 600 °C": "the cycles deposit an excess of the co-reactant's metal, off the film's composition, with solid C favoured; the co-reactant by itself, from the clean face, goes on depositing its own metal", "625 to 650 °C": "the cycles deposit an excess of the co-reactant's metal, off the film's composition; the co-reactant by itself, from the clean face, goes on depositing its own metal"}, "°C": [100, 150, 200, 250, 300, 350, 400], "Zr in a cycle": [0, 0, 0, 0, 0, 0, 0], "Al in a cycle": [0, -0.0093, 0, 0, 0.31, 7.2, 65], "Zr from the precursor alone, with no sink for its carbon": [0, 0, 0, 0, 0, 0, 0], "Zr from the precursor alone, if its residues can form solids, and its carbon graphite, with no barrier": [0, 0, 0, 0, 0, 0, 0], "atoms from Al(CH3)3 alone, in one dose after a long exposure of the clean face": [0, 0, 0, 0.02, 0.77, 8.7, 67], "where_the_film_loses_almost_only_Al,_which_can't_last": "50 and 125 to 150 °C", "C left in broken ligands by its first dose": [0, 0, 0, 0, 2.3, 3.3, 5.9], "at_300_°C_where_the_cycles_give_no_growth": {"left_on_each_nm2": {"Al*": 6.2, "Zr(Cp)*": 2.2, "N*": 1.1, "Al(CH3)*": 0.72}, "most_limiting_step": "The face is still slowly filling with C, of which the doses remove less than they bring."}}, "optB88-vdW": {"outcomes": {"50 to 100 °C": "no growth of ZrAl3, with solid ZrN favoured", "125 to 325 °C": "no growth of ZrAl3, with solid ZrC favoured", "350 °C": "no growth of ZrAl3, with solid ZrC favoured; the co-reactant by itself, from the clean face, goes on depositing its own metal", "375 °C": "no growth of ZrAl3, with solid C favoured; the co-reactant by itself, from the clean face, goes on depositing its own metal", "400 to 425 °C": "the cycles deposit an excess of the co-reactant's metal, with solid C favoured; the co-reactant by itself, from the clean face, goes on depositing its own metal", "450 °C": "growth, off the film's composition, with solid C favoured; the co-reactant by itself, from the clean face, goes on depositing its own metal", "475 °C": "the cycles deposit an excess of the co-reactant's metal, off the film's composition, with solid AlN favoured; the co-reactant by itself, from the clean face, goes on depositing its own metal", "500 to 550 °C": "the cycles deposit an excess of the co-reactant's metal, off the film's composition, with solid C favoured; the co-reactant by itself, from the clean face, goes on depositing its own metal", "575 to 650 °C": "the cycles deposit an excess of the co-reactant's metal, off the film's composition; the co-reactant by itself, from the clean face, goes on depositing its own metal"}, "°C": [100, 150, 200, 250, 300, 350, 400], "Zr in a cycle": [0, 0, 0, 0, 0, 0, 0.019], "Al in a cycle": [-0.016, -0.024, -0.045, -0.0078, 0, 0, 1.1], "Zr from the precursor alone, with no sink for its carbon": [0, 0, 0, 0, 0, 0, 0], "Zr from the precursor alone, if its residues can form solids, and its carbon graphite, with no barrier": [0, 0, 0, 0, 0, 0, 0], "atoms from Al(CH3)3 alone, in one dose after a long exposure of the clean face": [0, -0.018, -0.0053, 0.018, 0, 0.28, 2.9], "still_changing_in_the_last_cycle": "225 and 275 °C", "where_the_film_loses_almost_only_Al,_which_can't_last": "50 to 200 °C", "C left in broken ligands by its first dose": [0, 0, 0.2, 1.9, 3.3, 4.9, 6.6], "at_375_°C_where_the_cycles_give_no_growth": {"left_on_each_nm2": {"Al*": 9.1, "Zr(Cp)*": 1.9, "Zr(cyclo[CCHCHCHCH])*": 0.73, "C*": 0.18}, "most_limiting_step": "Zr(cyclo[CCHCHCHCH])* → Zr* + cyclo[CCHCHCHCH]*, in the dose and purge of Al(CH3)3. Its barrier on the bare face is 2.25 eV. Made ten times faster both ways, it raises the growth a few cycles later from 0.0035 to 0.033, the most of 36 tried that pile up no residue. Over the last 20 of 200 more cycles the mean growth is 0.033 with that haste, and 0.0035 without. It makes a bare adatom, which real growth may not need."}}, "RPBE": {"outcomes": {"50 to 150 °C": "no growth of ZrAl3", "175 to 275 °C": "no growth of ZrAl3, with solid ZrC favoured", "300 °C": "no growth of ZrAl3, with solid ZrC favoured; the co-reactant by itself, from the clean face, goes on depositing its own metal", "325 to 350 °C": "no growth of ZrAl3; the co-reactant by itself, from the clean face, goes on depositing its own metal", "375 to 650 °C": "the cycles deposit an excess of the co-reactant's metal; the co-reactant by itself, from the clean face, goes on depositing its own metal"}, "°C": [100, 150, 200, 250, 300, 350, 400], "Zr in a cycle": [0, 0, 0, 0, 0, 0, 0], "Al in a cycle": [0, -0.023, -0.031, 0, 0, 0, 14], "Zr from the precursor alone, with no sink for its carbon": [0, 0, 0, 0, 0, 0, 0], "Zr from the precursor alone, if its residues can form solids, and its carbon graphite, with no barrier": [0, 0, 0, 0, 0, 0, 0], "atoms from Al(CH3)3 alone, in one dose after a long exposure of the clean face": [0, 0, -0.019, 0, 0.28, 3.3, 3.2], "still_changing_in_the_last_cycle": "175 to 225 °C", "where_the_film_loses_almost_only_Al,_which_can't_last": "125 to 150 °C", "C left in broken ligands by its first dose": [0, 0, 0, 0, 0, 0, 0], "at_350_°C_where_the_cycles_give_no_growth": {"left_on_each_nm2": {"Al*": 2.1}}}, "rev-vdW-DF2, if every adsorbate crowds every other": {"50 to 250 °C": "no growth of ZrAl3, with solid ZrC favoured", "275 °C": "no growth of ZrAl3, with solid ZrN favoured", "300 °C": "no growth of ZrAl3, with solid ZrC favoured", "325 to 350 °C": "no growth of ZrAl3, with solid C favoured", "375 °C": "no growth of ZrAl3, with solid C favoured; the co-reactant by itself, from the clean face, goes on depositing its own metal", "400 to 450 °C": "the cycles deposit an excess of the co-reactant's metal, with solid C favoured; the co-reactant by itself, from the clean face, goes on depositing its own metal", "475 to 500 °C": "the cycles deposit an excess of the co-reactant's metal, off the film's composition, with solid C favoured; the co-reactant by itself, from the clean face, goes on depositing its own metal", "525 to 550 °C": "unlimited growth, off the film's composition, with solid C favoured; the co-reactant by itself, from the clean face, goes on depositing its own metal; the precursor by itself deposits more if its residues can form ZrC", "575 to 625 °C": "unlimited growth, with solid ZrC favoured", "650 °C": "unlimited growth, off the film's composition, with solid C favoured; the co-reactant by itself, from the clean face, goes on depositing its own metal"}}, "one_simulated_cycle": {"about": "Cycle 87 of rev-vdW-DF2's simulation at 400 °C, on each nm². Only the largest amounts are given.", "doses": [{"dose": "Zr(N(CH3)2)3Cp", "gases_given_off_less_taken_up": {"H2(g)": 0.16, "CH3NCH2(g)": 0.029, "Zr(N(CH3)2)3Cp(g)": -0.01}, "left_after_its_purge": {"Al*": 9.2, "Zr(cyclo[CCHCHCHCH])*": 1.9, "Zr(Cp)*": 0.69}, "change_in_solids": {}}, {"dose": "Al(CH3)3", "gases_given_off_less_taken_up": {"Al(CH3)3(g)": -22, "AlH(CH3)2(g)": 22, "CH3(g)": 14, "C2H2(g)": 1.9, "H2(g)": 0.39, "CH4(g)": 0.0082}, "left_after_its_purge": {"Al*": 9.6, "Zr(cyclo[CCHCHCHCH])*": 2.4, "CCHCHCC*": 0.87, "Zr(Cp)*": 0.23, "C*": 0.21, "C2*": 0.16}, "change_in_solids": {"Al(s)": 0.26}}, {"dose": "H2", "gases_given_off_less_taken_up": {"H2(g)": -2.0, "C2H2(g)": 1.3, "AlCp(g)": 0.61}, "left_after_its_purge": {"Al*": 9.2, "Zr(cyclo[CCHCHCHCH])*": 1.6, "Zr(Cp)*": 0.95}, "change_in_solids": {"Al(s)": -0.25}}]}, "simulated_window_up_to_400_°C": {"rev-vdW-DF2": "none", "r²SCAN+rVV10": "none", "optB88-vdW": "none", "RPBE": "none", "agreement": "No functional has one.", "rev-vdW-DF2, if every adsorbate crowds every other": "none"}}